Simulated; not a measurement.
{"molecule": "YCp2H", "what": "The cross section and rate for the ionisation of bis(cyclopentadienyl)hydridoyttrium by electrons, with its polarisability, in the gas", "formula": "C10H11Y", "ligands": {"Cp": "cyclopentadienyl"}, "about": "Each species is calculated as one molecule in vacuum, in its lowest form found. Molecules are chosen to fill series, and some have never been made.", "series": ["The ions of MCp2H, in the gas", "The ions of YHX2, in the gas", "The ions of YCp2X, in the gas", "The ions of YCp₃₋ₙHₙ, in the gas"], "method": {"structure": "The lowest form found of the neutral, a singlet, from starts that the learned potential OrbMol-v2 proposed. It was relaxed in ωB97X-D3(BJ), in PySCF.", "cross_section": "The binary-encounter-Bethe (BEB) model of Kim and Rudd (Phys. Rev. A 50, 3954), a formula with no fitted constant, on the binding and kinetic energies of Hartree–Fock orbitals from PySCF 2.15.1. Those are in def2-TZVP. The level with the largest share (85%) of the orbital that ωB97X-D3(BJ)'s ion lacks is moved to ωB97M-V's vertical ionisation energy, as is any that lies above that, and the others keep Hartree–Fock's energies, which are often too deep. The rates depend strongly on those levels, so they're rougher than the peak. It's the total over all the ions that a collision gives, but leaves out excitation followed by autoionisation. Orbitals of like energies are listed together. Atoms beyond Ne have that basis uncontracted, and SBKJC core potentials, after Huo and Kim (Chem. Phys. Lett. 319, 576). Ionisation from those cores is left out.", "on_G₀W₀'s_levels": "The same sum, on ωB97X-D3(BJ)'s orbitals in that basis, with their binding energies from PySCF's G₀W₀ (density-fitted, by analytic continuation), and with no level moved. Each estimates a band of the photoelectron spectrum, without spin–orbit coupling, though beyond about 20 eV a real band often breaks up into satellites. Levels that DFT puts deeper than 40 eV only keep DFT's energies, and are marked so. A level's make-up is Löwdin's, in the free atoms' orbitals.", "dipole_and_polarisability": "ωB97M-V without its VV10 term, in PySCF, with all electrons in x2c-TZVPPall and diffuse functions. The polarisability is the electronic part alone, from the dipole in small static fields."}, "checks_against_measurements": ["On 1 measured peak cross section of a transition metal's compound, BEB on Hartree–Fock's levels is off by 0.30 Å² (2.0%), but that is too few to judge. BEB on G₀W₀'s levels is off by 9.7%.", "The rates, and the cross sections away from the peak, aren't checked.", "On 23 measured first photoelectron bands of transition metals' compounds (mostly closed shells), G₀W₀ is off by a mean of 0.25 eV (2.6%) and at most 0.7 eV, which passes the limit of 5% that was set beforehand. Their deeper levels aren't checked.", "On 16 measured polarisabilities (of hydrides, halides, three metallocenes and OsO4), ωB97M-V is off by a mean of 0.31 Å³ (3.6%), which passes the limit of 6% that was set beforehand, as do its trends. It had no case like this one, so this counts as unchecked."], "vertical_ionisation_energy_eV": {"ωB97M-V": 8.48, "PBE0-D3(BJ)": 8.13, "r²SCAN-D4": 7.97, "B2GP-PLYP-D3(BJ)": 8.23}, "Hartree–Fock_orbitals_[binding_eV,kinetic_eV,electrons]": [[8.8, 29.3, 2], [8.9, 28.4, 2], [9.0, 16.9, 2, "moved to the ionisation energy"], [9.3, 27.0, 4], [13.9, 27.3, 2], [14.4, 36.6, 8], [14.9, 24.6, 2], [15.1, 34.0, 8], [19.3, 25.8, 4], [20.2, 35.5, 8], [26.2, 41.2, 8], [31.6, 39.7, 4], [35.1, 35.0, 6], [60.1, 24.3, 2], [305.7, 435.9, 20]], "BEB_cross_section_Å²": {"10 eV": 1.11, "12 eV": 3.13, "15 eV": 5.83, "20 eV": 11.2, "30 eV": 18.9, "50 eV": 25.1, "70 eV": 26.2, "100 eV": 25.3, "200 eV": 19.9, "500 eV": 11.6, "1000 eV": 6.99}, "its_peak": {"eV": 71, "Å²": 26.2}, "BEB_rate_coefficient_for_Maxwellian_electrons_m³_per_s": {"kT = 2 eV": {"value": 1.4e-15, "with_the_methods'_highest_and_lowest_ionisation_energies": [1.4e-15, 1.6e-15]}, "kT = 3 eV": {"value": 8.8e-15, "with_the_methods'_highest_and_lowest_ionisation_energies": [8.8e-15, 9.6e-15]}, "kT = 5 eV": {"value": 4.6e-14, "with_the_methods'_highest_and_lowest_ionisation_energies": [4.6e-14, 4.8e-14]}, "kT = 10 eV": {"value": 2e-13, "with_the_methods'_highest_and_lowest_ionisation_energies": [2e-13, 2.1e-13]}}, "on_G₀W₀'s_levels": {"G₀W₀_levels_[binding_eV,kinetic_eV,electrons,make-up]": [[8.5, 15.6, 2, "64% H 1s"], [8.8, 30.6, 4, "92% C 2p"], [9.1, 29.8, 4, "84% C 2p"], [12.8, 30.3, 2, "88% C 2p"], [13.1, 36.8, 8, "79% C 2p"], [13.5, 25.0, 2, "88% C 2p"], [13.8, 34.9, 8, "70% C 2p, 26% H 1s"], [17.5, 26.3, 4, "57% C 2p, 30% H 1s"], [18.0, 36.3, 8, "49% C 2p, 25% C 2s"], [22.5, 42.0, 8, "55% C 2s, 29% C 2p"], [26.7, 40.1, 4, "60% C 2s, 21% C 2p"], [31.7, 35.2, 6, "93% Y 4p"], [53.3, 24.4, 2, "96% Y 4s", "DFT's"], [279.8, 435.4, 20, "99% C 1s", "DFT's"]], "BEB_cross_section_Å²": {"10 eV": 1.23, "12 eV": 3.25, "15 eV": 6.79, "20 eV": 13.0, "30 eV": 21.7, "50 eV": 28.3, "70 eV": 29.4, "100 eV": 28.2, "200 eV": 22.0, "500 eV": 12.7, "1000 eV": 7.68}, "its_peak": {"eV": 69, "Å²": 29.4}, "BEB_rate_coefficient_for_Maxwellian_electrons_m³_per_s": {"kT = 2 eV": 1.6e-15, "kT = 3 eV": 9.9e-15, "kT = 5 eV": 5.2e-14, "kT = 10 eV": 2.3e-13}, "agreement": "Its first level, at 8.46 eV, is within 1% of ωB97M-V's vertical ionisation energy. Its peak is 12% above that on Hartree–Fock's levels, and its rate at kT = 3 eV is 12% above theirs."}, "in_ωB97M-V": {"dipole_moment_D": 2.45, "mean_polarisability_Å³": 21.3}, "atoms_in_ωB97X-D3(BJ)_Å": "Y 0.000 0.000 0.000; C 2.247 -0.088 1.334; C 1.244 -0.572 2.216; C 0.375 0.505 2.530; C 0.833 1.653 1.835; C 1.990 1.284 1.098; H 3.065 -0.667 0.907; H 1.171 -1.589 2.607; H -0.488 0.462 3.196; H 0.390 2.649 1.883; H 2.587 1.943 0.464; C -2.406 0.943 0.335; C -2.503 -0.452 0.570; C -2.264 -1.120 -0.661; C -2.019 -0.142 -1.655; C -2.102 1.134 -1.038; H -2.553 1.729 1.077; H -2.745 -0.926 1.523; H -2.274 -2.200 -0.820; H -1.800 -0.337 -2.704; H -1.980 2.097 -1.539; H 1.074 -0.740 -1.532", "run_times": ["ωB97X-D3(BJ) relaxations of a neutral species, with its vibrations, and its single points in four functionals and with spin–orbit coupling, and its ions at that structure, its Hartree–Fock orbitals and its dipole in small fields, in PySCF (22 atoms): 1,016 s on 16 vCPUs (Intel Xeon).", "ωB97X-D3(BJ) single points of a neutral and its cation, with the neutral's Hartree–Fock orbitals and G0W0 levels, in PySCF (22 atoms): 144 s on 16 vCPUs (AMD EPYC)."]}